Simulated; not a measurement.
{"subject": "Segregation of Ti in place of Si to the Σ3 (112)[1-10] symmetric tilt boundary of CoSi2 (fluorite)", "series": ["Guests in place of Si at the Σ3 (112)[1-10] symmetric tilt boundary of CoSi2 (fluorite), in which the guest changes", "Ti in place of Si at the grain boundaries of CoSi2 (fluorite), in which the boundary changes"], "method": "Plane-wave PAW r²SCAN, at a cutoff of 510 eV, with no spin–orbit coupling, zero-point energy or entropy. The periodic cell has 198 sites and one guest for every 1.04 nm² of the boundary, 9.2 Å from its images. Its size is fixed, and its second boundary, whose atoms are held, is 12.1 Å away. The learned potential PET-MAD proposed forms at the boundary from 91 starts. r²SCAN relaxed 8 of those forms, mostly the likeliest to be lowest. The perfect crystal, in a cell of 96 sites, was searched likewise. Throughout, the perfect crystal included, the guest replaces one Si atom. It may prefer another sort of site, which isn't compared here. A guest beside a vacancy wasn't tried, and a large one may lie lower there. Relaxations ran to 0.015 eV/Å, looser than the program's default, on 4 k-points with a Gaussian smearing of 0.25 eV. Each energy is a single point on 24 k-points, at a smearing of 0.15 eV, with a search for lower electronic states, extrapolated to no smearing. In those the program solves a few k-points and interpolates to the rest, which isn't its default, and the search's trials take a coarser mesh. The other cells' meshes are about as dense. The other methods are such single points on r²SCAN's lowest structures, scaled to their own volume of CoSi2: PBEsol (390 eV, lengths × 0.9993) and RPBE (390 eV, lengths × 1.0144). Neighbours are an element's atoms up to 1.25 times as far as its nearest. A segregation energy is a form's energy less that of the guest's lowest form in the perfect crystal, so a negative one means that the boundary binds it. Whether the guest would dissolve or precipitate isn't tested.", "known_errors": "In our tests on 6 cases in conducting compounds, twice the area moved the lowest segregation energy by 0.03 eV on average (3% of the mean size, and at most 0.05 eV), and the change in the work of separation by 0.02 eV on average (2% of the mean size, and at most 0.03 eV). Harder searches on other potentials found a form over 0.05 eV lower, in the bulk or at the boundary, in 1 of 20 random cases, and on the faces in 1 of 20. The wider cells were of NiAl, RuAl and TiN, the searches were in those, ZrN and TaN, and neither had a silicide or an antisite. ", "lab_check": "Too few measurements could be compared to pass or fail our segregation energies in conducting compounds. Against the only one, a loosely measured free energy in NiAl, r²SCAN bound the guest too strongly, by 438% of the measured size.", "clean_boundary": {"method": "r²SCAN", "crystal": "fluorite", "sigma": 3, "disorientation_deg": 60.0, "energy_J_m2": 0.712, "excess_volume_A": 0.14, "work_of_separation_J_m2": 3.52, "roomiest_hole_radius_A": 2.33, "roomiest_hole_radius_in_the_bulk_A": 2.3, "repeat_in_coincidence_cells": 1, "found_by": "A search of 869 trials on interatomic potentials, ranked by the learned PET-MAD, varied the grains' slide, the boundary's number of atoms and its repeat, at the crystal's composition. r²SCAN relaxed the lowest candidates, and this is the lowest of those that ended soundly, or the simplest that ties with it."}, "in_the_perfect_crystal": [{"form": "in place of Si", "r²SCAN": {"site_without_the_guest": {"neighbours": "4 Co at a mean 2.30 Å and 6 Si at a mean 2.66 Å", "Voronoi_volume_A3": 13.5}, "guest_to_neighbours_A": {"Co": [2.34, 2.35, 2.35, 2.35], "Si": [2.69, 2.69, 2.69, 2.69, 2.69, 2.69]}, "guest_Voronoi_volume_A3": 14.1, "largest_move_of_the_host_A": 0.05, "guest_Bader_charge_e": 1.43}}], "at_the_boundary": [{"form": "in place of Si, 1.3 Å from the plane", "such_places_per_nm2": 2.89, "r²SCAN": {"site_without_the_guest": {"neighbours": "4 Co at a mean 2.36 Å and 6 Si at a mean 2.60 Å", "Voronoi_volume_A3": 13.2}, "guest_to_neighbours_A": {"Co": [2.34, 2.46, 2.48, 2.49, 2.88], "Si": [2.48, 2.63, 2.63, 2.65, 2.66, 2.74]}, "guest_Voronoi_volume_A3": 13.9, "largest_move_of_the_host_A": 0.12, "guest_Bader_charge_e": 1.41, "segregation_energy_eV": -0.7}}, {"form": "in place of Si, 2.4 Å from the plane", "such_places_per_nm2": 2.89, "r²SCAN": {"site_without_the_guest": {"neighbours": "4 Co at a mean 2.29 Å and 6 Si at a mean 2.70 Å", "Voronoi_volume_A3": 13.5}, "guest_to_neighbours_A": {"Co": [2.34, 2.38, 2.39, 2.39], "Si": [2.64, 2.64, 2.71, 2.71, 2.77, 2.81]}, "guest_Voronoi_volume_A3": 14.5, "largest_move_of_the_host_A": 0.36, "guest_Bader_charge_e": 1.43, "segregation_energy_eV": -0.33}}, {"form": "in place of Si, 2.2 Å from the plane", "such_places_per_nm2": 2.89, "r²SCAN": {"site_without_the_guest": {"neighbours": "4 Co at a mean 2.30 Å and 6 Si at a mean 2.66 Å", "Voronoi_volume_A3": 13.4}, "guest_to_neighbours_A": {"Co": [2.35, 2.35, 2.35, 2.39], "Si": [2.6, 2.69, 2.69, 2.69, 2.72, 2.72]}, "guest_Voronoi_volume_A3": 14.1, "largest_move_of_the_host_A": 0.18, "guest_Bader_charge_e": 1.43, "segregation_energy_eV": -0.25}}, {"form": "in place of Si, 2.1 Å from the plane", "such_places_per_nm2": 2.89, "r²SCAN": {"site_without_the_guest": {"neighbours": "4 Co at a mean 2.35 Å and 6 Si at a mean 2.62 Å", "Voronoi_volume_A3": 13.4}, "guest_to_neighbours_A": {"Co": [2.35, 2.35, 2.37, 2.52], "Si": [2.57, 2.63, 2.63, 2.7, 2.7, 2.7]}, "guest_Voronoi_volume_A3": 14.0, "largest_move_of_the_host_A": 0.12, "guest_Bader_charge_e": 1.43, "segregation_energy_eV": -0.21}}, {"form": "in place of Si, 3.4 Å from the plane", "such_places_per_nm2": 2.89, "r²SCAN": {"site_without_the_guest": {"neighbours": "4 Co at a mean 2.30 Å and 6 Si at a mean 2.66 Å", "Voronoi_volume_A3": 13.5}, "guest_to_neighbours_A": {"Co": [2.33, 2.35, 2.35, 2.36], "Si": [2.66, 2.66, 2.7, 2.7, 2.71, 2.71]}, "guest_Voronoi_volume_A3": 14.1, "largest_move_of_the_host_A": 0.06, "guest_Bader_charge_e": 1.43, "segregation_energy_eV": -0.19}}, {"form": "in place of Si, 0.1 Å from the plane (the tightest site)", "such_places_per_nm2": 2.89, "r²SCAN": {"site_without_the_guest": {"neighbours": "5 Co at a mean 2.35 Å and 6 Si at a mean 2.77 Å", "Voronoi_volume_A3": 13.2}, "guest_to_neighbours_A": {"Co": [2.37, 2.37, 2.41, 2.49, 2.49], "Si": [2.64, 2.67, 2.67, 2.84, 2.86, 2.86]}, "guest_Voronoi_volume_A3": 13.9, "largest_move_of_the_host_A": 0.12, "guest_Bader_charge_e": 1.41, "segregation_energy_eV": -0.18}}, {"form": "in place of Si, on the plane (the roomiest site)", "such_places_per_nm2": 2.89, "r²SCAN": {"site_without_the_guest": {"neighbours": "3 Co at a mean 2.29 Å and 5 Si at a mean 2.64 Å", "Voronoi_volume_A3": 15.8}, "guest_to_neighbours_A": {"Co": [2.35, 2.44, 2.51], "Si": [2.6, 2.64, 2.64, 2.82, 2.88, 2.89]}, "guest_Voronoi_volume_A3": 17.1, "largest_move_of_the_host_A": 0.34, "guest_Bader_charge_e": 1.43, "segregation_energy_eV": -0.14}}], "lowest_form": {"segregation_energy_eV": {"r²SCAN": -0.7, "PBEsol": -0.63, "RPBE": -0.61}, "agreement": "The methods agree on the sign. In r²SCAN, PBEsol and RPBE the boundary binds the guest. They span 0.09 eV, or 13% of the largest."}, "cohesion": {"method": "The cell is parted at the weakest cut that was found for the clean boundary (others may be as weak) by 13 Å of vacuum, with a dipole correction, and relaxed. The change in the work of separation is the guest's energy on the faces less that in its lowest form at the boundary (Rice and Wang's measure), so a positive one strengthens it and a negative one embrittles it. This is ideal brittle parting, with no plasticity, and it matters only as far as the guest gathers there. r²SCAN relaxed 4 of the potential's forms on the faces.", "lab_check": "Too few measurements could be compared to pass or fail our changes to cohesion in conducting compounds. r²SCAN had the right sign for 0 of 2 guests that mechanical tests find to strengthen NiAl's boundaries, or for 2 of 2 with the guest left where the cut finds it. No other compound was checked.", "doubts": ["Some of these results are doubtful; see the notes after them."], "with_the_guest_in_its_lowest_form_on_or_just_under_either_face": {"form": "1.6 Å beneath the outermost plane of a face that ends in Si, though open to the vacuum, with one Si site left empty 1.8 Å away", "r²SCAN": {"site_without_the_guest": {"neighbours": "2 Co at a mean 2.21 Å and 3 Si at a mean 2.56 Å"}, "guest_off_that_site_A": 1.83, "guest_to_neighbours_A": {"Si": [2.44, 2.47, 2.52, 2.52, 2.59, 2.6, 2.66], "Co": [2.59, 2.59, 2.73, 2.74, 2.87]}, "largest_move_of_the_host_A": 0.44, "guest_Bader_charge_e": 1.32, "change_in_work_function_eV": 0.02, "segregation_energy_eV": -1.14}, "change_in_work_of_separation_eV_per_guest": {"r²SCAN": -0.44, "PBEsol": -0.49, "RPBE": -0.46}, "at_this_coverage": {"r²SCAN": {"J_m2": -0.07, "percent_of_the_clean_work": -1.9}}, "agreement": "The methods agree on the sign. In r²SCAN, PBEsol and RPBE it lowers the work of separation of the boundary. They span 0.05 eV, or 10% of the largest."}, "with_the_guest_left_where_that_cut_finds_it": "That cut misses the guest, which stays 1.9 Å under a face.", "notes_on_the_results": {"doubts": ["So its faces are metastable, and the value of a guest that disturbs them is unsure by up to about 0.9 eV."]}}, "structure": {"about": "The lowest form at the boundary, relaxed in r²SCAN, in Å, from the guest outwards. The boundary is normal to z.", "cell": [[11.276, 0.0, 0.0], [0.0, 9.207, 0.0], [0.0, 0.0, 24.144]], "atoms": "Ti 0.00 0.00 0.00; Co 0.00 -0.64 -2.25; Co 0.00 2.46 0.03; Si 0.00 -0.60 2.41; Co -1.99 -1.00 1.10; Co 1.99 -1.00 1.10; Si 1.93 1.42 1.08; Si -1.93 1.42 1.08; Si -1.90 -1.41 -1.20; Si 1.90 -1.41 -1.20; Si 0.00 1.67 -2.17; Co 0.00 1.71 2.32; Si 0.00 -2.94 -2.21; Si -3.77 0.01 -0.09; Si 3.78 0.01 -0.09; Si -1.88 3.14 -1.09; Si 1.89 3.14 -1.09; Si -1.87 0.14 -3.33; Si 1.88 0.14 -3.33; Si -1.89 -3.34 1.19; Si 1.89 -3.35 1.19; Co 1.90 -3.70 -1.06; Co -1.90 -3.70 -1.06; Si -1.91 -2.00 3.32; Si 1.91 -2.00 3.32; Co -3.76 -0.62 -2.27; Co 3.77 -0.62 -2.27; Co -3.78 2.38 0.03; Co 3.78 2.38 0.03; Co -1.88 2.45 -3.26; Co 1.89 2.45 -3.26; Si 0.00 -4.50 -0.16; Si -3.80 -0.48 2.42; Si 3.81 -0.48 2.42; Si 0.00 4.01 2.17; Si 0.00 0.99 4.47; Si -1.85 2.54 3.42; Si 1.85 2.54 3.42; Si 0.00 -1.40 -4.44; Si -3.76 1.67 -2.19; Si 3.76 1.67 -2.19; Co 0.00 -1.35 4.47; Co -3.76 1.83 2.40; Co 3.76 1.82 2.40; Si -3.76 -2.93 -2.22; Si 3.76 -2.93 -2.22; Si 0.00 3.20 -4.35; Co -1.87 -4.33 3.21; Co 1.87 -4.33 3.21; Si 0.00 -3.63 4.41; Co 0.00 -3.70 -4.35; Co -5.63 -1.01 1.06; Si -1.88 -4.46 -3.27; Si 1.89 -4.46 -3.27; Co -1.88 -0.62 -5.52; Co 1.88 -0.62 -5.52; Si -1.88 -0.54 5.57; Si 1.88 -0.54 5.57; Si -3.76 -4.55 -0.17; Si 3.76 -4.55 -0.17; Si -5.64 1.37 1.12; Si -5.64 -1.39 -1.24; Si -3.76 1.02 4.50; Si 3.76 1.02 4.50; Si 3.76 4.08 2.18; Si -3.76 4.08 2.18; Si -3.76 -1.39 -4.43; Si 3.76 -1.39 -4.43; Si -1.88 1.68 -5.44; Si 1.88 1.68 -5.44; Co -3.77 -1.32 4.48; Co 3.77 -1.32 4.48; Co -1.87 1.78 5.56; Co 1.87 1.78 5.56; Si -1.88 -2.93 -5.44; Si 1.88 -2.93 -5.45; Si -5.64 3.15 -1.11; Si -5.64 0.16 -3.35; Si -3.75 3.21 -4.35; Si 3.76 3.21 -4.35; Si 0.00 0.12 -6.61; Si -5.64 -3.39 1.21; Co -5.64 -3.66 -1.02; Si -3.75 -3.60 4.41; Si 3.75 -3.61 4.41; Co -3.76 -3.69 -4.35; Si -5.64 -1.99 3.31; Co 3.77 -3.69 -4.35; Si 0.00 -2.07 6.63; Co 0.00 2.44 -6.51; Co -5.63 2.46 -3.26; Si -1.87 4.09 5.46; Si 1.88 4.09 5.46; Si -5.64 2.56 3.45; Si 0.00 2.53 6.64; Si -3.75 0.13 -6.62; Si 3.76 0.13 -6.62; Co 5.64 -4.32 3.22; Si -5.63 -4.45 -3.25; Co 0.00 -4.38 6.57; Si -3.76 -2.06 6.64; Si 0.00 -4.46 -6.52; Si 3.76 -2.06 6.64; Co -3.75 2.44 -6.52; Co 3.76 2.44 -6.52; Co -5.63 -0.62 -5.52; Si -5.64 -0.52 5.58; Si -1.87 1.00 7.72; Si 1.88 1.00 7.72; Si -5.63 1.68 -5.45; Si -1.88 -1.37 -7.68; Si 1.88 -1.37 -7.68; Si -3.75 2.54 6.64; Si 3.75 2.54 6.64; Co -1.88 -1.30 7.74; Co 1.88 -1.30 7.74; Co -5.64 1.79 5.58; Si -5.63 -2.92 -5.45; Si -1.87 3.22 -7.59; Si 1.88 3.22 -7.59; Co -1.88 -3.65 -7.62; Co 1.88 -3.65 -7.62; Si -1.87 -3.60 7.66; Si 1.88 -3.60 7.66; Co -3.75 -4.37 6.56; Co 3.76 -4.37 6.56; Si -3.76 -4.46 -6.52; Si 3.76 -4.46 -6.52; Si 0.00 1.68 -8.65; Si 0.00 -0.54 8.83; Si -5.64 4.11 5.47; Co 0.00 -0.65 -8.86; Co 0.00 1.75 8.82; Si 0.00 -2.98 -8.77; Si -3.75 1.68 -8.65; Si 3.76 1.68 -8.65; Si -3.75 -0.54 8.83; Si 3.76 -0.54 8.83; Si -5.63 1.00 7.74; Si -5.63 -1.37 -7.68; Si 0.00 4.06 8.75; Co -3.75 -0.64 -8.86; Co 3.76 -0.64 -8.86; Co -5.64 -1.30 7.74; Co -3.75 1.76 8.82; Co 3.76 1.76 8.82; Si -5.63 3.22 -7.59; Si -3.75 -2.98 -8.77; Si 3.76 -2.98 -8.77; Si -1.87 0.17 -9.89; Si 1.88 0.17 -9.89; Co -5.63 -3.65 -7.62; Si -5.64 -3.60 7.66; Co -1.87 2.45 -9.72; Co 1.88 2.45 -9.72; Si -1.87 -2.07 9.87; Si 1.88 -2.07 9.87; Si -3.75 4.06 8.74; Si 3.76 4.06 8.74; Si -1.88 2.54 9.88; Si 1.88 2.54 9.88; Si -1.87 -4.45 -9.69; Si 1.88 -4.45 -9.69; Co -1.87 -4.37 9.83; Co 1.89 -4.37 9.83; Si 0.00 -1.61 -10.86; Si 0.00 1.08 10.98; Co 0.00 -1.32 11.05; Si 0.00 2.82 -11.01; Si -5.63 0.17 -9.89; Si 0.01 -3.60 10.86; Co -5.63 2.45 -9.72; Si -5.63 -2.07 9.87; Si -3.75 -1.61 -10.86; Si 3.76 -1.61 -10.86; Si -3.75 1.08 10.98; Si 3.76 1.08 10.98; Si -5.63 2.54 9.88; Co 0.00 -4.00 -11.00; Co -3.75 -1.32 11.05; Co 3.76 -1.32 11.05; Si -3.75 2.82 -11.01; Si 3.76 2.82 -11.01; Si -3.75 -3.60 10.86; Si 3.77 -3.60 10.86; Si -5.63 -4.45 -9.69; Si -1.87 -0.45 11.91; Si 1.88 -0.45 11.91; Co -5.63 -4.38 9.83; Co -3.75 -4.00 -11.00; Co 3.76 -4.00 -11.00; Co -1.87 1.84 -12.05; Co 1.88 1.84 -12.05; Si -1.87 4.21 12.00; Si 1.88 4.21 12.00; Si -5.63 -0.45 11.91; Co -5.63 1.84 -12.05; Si -5.63 4.21 12.00"}, "run_times": ["relaxations with the learned potential PET-MAD, which propose the guest's sites, 3 runs (96 to 198 atoms): 52 to 552 s each on 16 vCPUs (AMD EPYC).", "r²SCAN relaxation, 13 runs (96 to 198 atoms): 70 to 753 s each on 8 vCPUs (AMD EPYC, AMD EPYC 9755, Intel Xeon).", "r²SCAN single point, with a search for lower electronic states, in the DFT code, 2 runs (96 atoms): 477 to 565 s each on 8 vCPUs (AMD EPYC).", "PBEsol stresses of the perfect crystal, for its lattice, in the DFT code (3 atoms): 6 s on 16 vCPUs (AMD EPYC).", "PBEsol single point, with a search for lower electronic states, in the DFT code, 2 runs (96 atoms): 176 to 286 s each on 8 vCPUs (AMD EPYC, Intel Xeon).", "RPBE stresses of the perfect crystal, for its lattice, in the DFT code (3 atoms): 6 s on 16 vCPUs (AMD EPYC).", "RPBE single point, with a search for lower electronic states, in the DFT code, 2 runs (96 atoms): 163 to 330 s each on 8 vCPUs (AMD EPYC, Intel Xeon).", "r²SCAN single point, with a search for lower electronic states, in the DFT code, 8 runs (198 atoms): 804 to 1,637 s each on 16 vCPUs (AMD EPYC, AMD EPYC 9755, Intel Xeon, Intel Xeon 6975P-C).", "PBEsol single point, with a search for lower electronic states, in the DFT code, 3 runs (198 atoms): 23 to 33 s each on one H100.", "PBEsol single point, with a search for lower electronic states, in the DFT code, 2 runs (198 atoms): 26 to 36 s each on one H200.", "RPBE single point, with a search for lower electronic states, in the DFT code, 3 runs (198 atoms): 29 to 36 s each on one H100.", "RPBE single point, with a search for lower electronic states, in the DFT code, 2 runs (198 atoms): 25 to 41 s each on one H200.", "r²SCAN relaxation (198 atoms): 17 s on one H200.", "r²SCAN relaxation, 5 runs (198 atoms): 14 to 22 s each on one H100.", "r²SCAN single point, with a search for lower electronic states, in the DFT code (198 atoms): 78 s on one H200.", "r²SCAN single point, with a search for lower electronic states, in the DFT code, 2 runs (198 atoms): 85 to 87 s each on one H100."]}